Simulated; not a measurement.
{"film": "amorphous In–Ga–Zn oxide (In:Ga:Zn = 1:3:6)", "defect": "an oxygen vacancy", "method": "Plane-wave PAW DFT in VASP 6.6.1, with the potentials In_d, Ga_d_GW, Zn, O and H, at 450 eV, in a periodic amorphous cell of about 72 metal atoms, made self-consistent at the one k-point (¼, ¼, ¼). Each run begins with a rough one in PBEsol, which in a charged cell gives a BRMIX warning, as it starts from neutral atoms. Every run is a single point at a structure that r²SCAN relaxed in our DFT code, in a cell that a learned potential had quenched. A defect's structure is a minimum from a search about one site. It needn't be the lowest there, nor its charge the stable one. The cell has one defect for about 100 O, and a uniform background cancels any charge. Its O are matched to the perfect film's by the least movement, which also names any vacant site, and a distance from the defect is from the nearest of that site and its H. r²SCAN and LAK are meta-GGAs, and HSE06 is a screened hybrid. A quadrupole coupling, as NMR sees it, is C_Q = eQV_zz/h, where V_zz is the largest principal value in size of the electric field gradient at the nucleus, with the atoms at rest and no spin. η is that tensor's asymmetry, from 0 to 1, and near 1 the sign of C_Q means little. Q is 2.85783 for ²H, −25.58 for ¹⁷O, 772 for ¹¹⁵In, 107 for ⁷¹Ga and 122 for ⁶⁷Zn, in mb (Pyykkö, Mol. Phys. 116, 1328, 2018), the last good to 8%. The cores are frozen, so their polarisation is left out. The atoms described are any H, any hydroxyl's O, the nearest metal to any H on metal and, where electrons are trapped, the nearby metal or pair of metals whose spheres gain most s electrons in r²SCAN. Beside an H, those must also match the metals that hold the electrons in our DFT code. If that leaves no O or no metal, the most changed one is added, which is that within 4 Å whose 1s level the defect moves most, up or down. In, Ga and Zn count as bonded to O within 2.65, 2.35 and 2.5 Å, and to H within 2.45, 2.2 and 2.25, and H to O within 1.3.", "film's_making": "The film is modelled by 8 cubic, periodic and stoichiometric cells of 154 atoms, with no surface and no hydrogen of their own. A learned potential cooled each from a melt, at 10 K/ps from 1,900 to 700 K, at no pressure. r²SCAN relaxed the cells to zero pressure, though a cube keeps a shear stress of about 1 GPa, and aged them: it put a vacancy (neutral, and +2) or a proton at each O, or a hydride beside each metal atom, relaxed, undid that and relaxed again, and kept any form that was over 0.04 eV lower with no O–O or metal–metal bond. A wider search can still find lower ones. A sputtered or ALD film isn't made so, and its structure may differ.", "known_errors": "Against PySCF's r²SCAN with all electrons in 11 small molecules, the gradients at In, Ga and Zn were on average 10 to 12% too small with the usual potentials, and 2 to 4% with semicore ones, which free the next s and p shells. With either they were about 4% too small at O, and 3% too large at H. In four cells of amorphous InGaZnO₄, semicore potentials raised In's by 10%, Ga's by 9% and Zn's by 4%. No value here is corrected for that. In five defects' cells with the usual potentials, a cutoff of 600 eV or four k-points moved an element's in r²SCAN by under 1% on average. No larger cell was tried, and no second code has repeated a film.", "lab_check": "Against seven measured couplings of Zn, Ga and O in crystalline oxides and hydroxides, r²SCAN's median miss was 20%, which misses our bar of 15%, LAK's 20% and HSE06's 18%. r²SCAN's were 20 to 26% too small at three Ga, 43% at the one Zn, and up to 17% too large at three O. With semicore potentials, which we tried afterwards, its median miss was 18%. We found none at In or H, or in a film.", "series": "Quadrupole couplings: oxygen vacancies in amorphous In–Ga–Zn oxide (In:Ga:Zn = 1:3:6)", "cell": {"name": "cell 2, site 80", "atoms_with_no_defect": "In7 Ga21 Zn42 O84", "side_Å": 12.38, "film's_density_g/cm³": 5.44}, "charge": "0", "metals_about_the_vacant_site_in_the_perfect_film": "InGaZn2", "atoms_within_4_Å_of_the_defect_or_described_below,_by_their_numbers_in_this_cell,_xyz_in_Å": "the vacant site: 0.00 0.00 0.00; Ga 7: 1.51 -0.12 0.71; Zn 37: 0.00 -1.52 -0.81; Zn 56: 0.18 1.33 -1.29; O 136: -1.91 -1.63 -1.06; O 113: 1.10 -1.32 2.14; O 77: -1.52 1.02 -2.08; In 2: -2.75 0.24 -0.59; O 88: 0.34 2.99 -0.23; O 119: 2.24 1.30 1.67; O 134: 3.10 -0.49 -0.31; O 101: 1.11 -1.94 -2.37; O 86: 1.71 1.26 -2.51; O 70: -2.82 1.71 0.91; Ga 25: -0.43 -1.30 3.26; Zn 62: -1.13 3.21 0.98; O 104: -0.54 -3.55 -0.05; Zn 66: 2.16 3.00 0.70; Zn 45: -2.23 1.26 2.76; Zn 40: 0.86 -3.36 1.49; Zn 29: 3.30 1.24 -1.35; O 149: -2.08 -0.59 3.14", "nuclei": [{"nucleus": "¹⁷O of atom 77", "is": "the most changed O within 4 Å", "neighbours_(and_how_many_O_each_metal_has)": "Zn at 1.91 Å (3 O), Zn at 1.96 Å (5 O), In at 2.08 Å (4 O)", "from_the_defect_Å": 2.77, "in_the_perfect_film": "Zn at 1.92 Å (4 O), Zn at 1.94 Å (5 O), In at 2.08 Å (5 O)", "moved_from_there_Å": 0.16, "in_the_perfect_film_in_r²SCAN": {"C_Q_MHz": 5.31, "η": 0.44}, "C_Q_MHz": {"r²SCAN": 5.76, "LAK": 5.37, "HSE06": 5.97}, "η": {"r²SCAN": 0.3, "LAK": 0.31, "HSE06": 0.32}}, {"nucleus": "⁷¹Ga of atom 7", "is": "a metal with a share of the trapped electrons", "neighbours": "O at 1.87, 1.92 and 1.92 Å; nearest metal Zn at 2.56 Å", "from_the_defect_Å": 1.68, "in_the_perfect_film": "O at 1.83, 1.85, 1.87 and 1.87 Å; nearest metal Zn at 2.97 Å", "moved_from_there_Å": 0.23, "s_electrons_gained_in_r²SCAN": 0.08, "in_the_perfect_film_in_r²SCAN": {"C_Q_MHz": 14.6, "η": 0.81}, "C_Q_MHz": {"r²SCAN": 18.5, "LAK": -19.0, "HSE06": 19.0}, "η": {"r²SCAN": 0.95, "LAK": 0.97, "HSE06": 1.0}}], "other_atoms_within_4_Å": {"columns": "the atom (and its neighbours), its distance from the defect in Å, C_Q in MHz in the perfect film in r²SCAN, the same here in r²SCAN, LAK and HSE06, and η here in r²SCAN", "rows": ["Zn 37 (3 O, was 4 O) 1.72 24.0 24.7 25.7 25.6 0.63", "Zn 56 (3 O, was 4 O) 1.87 16.8 25.9 25.6 25.7 0.47", "O 136 (InGaZn2) 2.72 -2.54 -2.45 -2.36 -2.56 0.34", "O 113 (Ga2Zn2) 2.74 -2.50 -2.52 -2.41 -2.66 0.93", "In 2 (4 O, was 5 O) 2.82 243 289 284 305 0.15", "O 88 (Zn4) 3.02 0.72 1.17 1.09 1.22 0.91", "O 119 (InGaZn) 3.09 4.06 4.27 3.93 4.47 0.93", "O 134 (InGaZn2, was InGaZn) 3.15 4.16 3.46 3.29 3.66 0.25", "O 101 (InGaZn2) 3.26 -2.07 -2.29 -2.16 -2.39 0.40", "O 86 (Zn4) 3.29 1.37 1.61 1.57 1.62 0.70", "O 70 (InZn3) 3.42 3.30 3.66 3.42 3.82 0.69", "Ga 25 (4 O) 3.53 22.7 20.8 20.7 21.6 0.72", "Zn 62 (5 O) 3.54 -14.8 -14.2 -14.5 -14.7 0.66", "O 104 (GaZn3) 3.59 3.43 4.06 3.89 4.17 0.64", "Zn 66 (4 O) 3.76 -14.7 -13.6 -13.8 -14.1 0.92", "Zn 45 (4 O) 3.76 18.1 18.0 18.2 18.4 0.72", "Zn 40 (5 O) 3.78 15.0 14.1 14.3 14.2 0.27", "Zn 29 (4 O) 3.78 17.0 16.7 17.0 17.0 0.22", "O 149 (GaZn2) 3.81 5.57 5.56 5.15 5.77 0.29"]}, "run_times": ["r²SCAN ground state, with core levels and field gradients, in VASP, 2 runs (153 to 154 atoms): 357 to 503 s each on 16 vCPUs (Intel Xeon).", "LAK ground state, with core levels and field gradients, in VASP (153 atoms): 524 s on 16 vCPUs (Intel Xeon).", "HSE06 ground state, with core levels and field gradients, in VASP (153 atoms): 2,334 s on 16 vCPUs (Intel Xeon)."]}